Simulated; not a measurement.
{"formula": "MnReO4", "space_group": "P2/c", "property": "band gap and magnetic moments under pressure", "method": {"name": "r²SCAN+U (U = 1.7 eV on Mn), from cells of slightly less and more volume with the shape and atoms relaxed, at 0 K", "program": "dft", "known_error": "In our tests of r²SCAN on nine mostly stiff crystals without moments, the gap's dE/d ln V was on average 1.0 eV from the measured one and its dE/dP 7 meV per GPa, though a soft crystal's error per GPa can be many times that, and those tests say nothing of a magnet's slopes."}, "notes": ["The slopes leave out spin–orbit coupling, which can change them.", "The remaining notes are on the crystal's structure and ground state.", "The measured crystal that matches it was made under high pressure, and may be only metastable at normal pressure.", "The magnetic orders were compared without spin–orbit coupling, which is strong on Re, and can change which is lowest.", "r²SCAN+U can choose the wrong magnetic order, or give one to a crystal that really has none."], "caution": "The crystal's structure or ground state is in some doubt; see the notes after the results.", "values": {"gap_slope_with_pressure_meV_per_GPa": -19.0, "gap_slope_with_log_volume_eV": 2.43, "least_direct_gap_slope_with_log_volume_eV": 1.4, "log_moment_slope_with_log_volume": 0.27, "hydrostatic_bulk_modulus_GPa": 128}, "structure": {"cell": {"a": 4.751, "b": 5.618, "c": 5.143, "beta": 93.07}, "sites": [["Mn", "2e", 0, 0.1719, 0.25], ["Re", "2f", 0.5, 0.6657, 0.25], ["O", "4g", 0.2385, 0.1338, 0.6096], ["O", "4g", 0.2934, 0.3891, 0.0647]], "relaxed_in": "r²SCAN+U (U = 1.7 eV on Mn)", "starting_structure": "a measured one from the Crystallography Open Database"}, "ground_state": {"method": "r²SCAN+U", "program": "dft", "energy_above_hull_meV_per_atom": 5, "band_gap_eV": 0.44, "band_gap_with_spin_orbit_eV": 0.42, "magnetic_order": "antiferromagnetic"}, "notes_on_the_results": {"notes": ["With 2% less and more volume (steps of 0.02 in ln V), and the shape and atoms relaxed, in the same magnetic order, the pressure changes by +2.69 and −2.41 GPa, which is a bulk modulus of 128 GPa. Each 1% of volume changes a by 0.38%, b by 0.35% and c by 0.27%, and the angles too.", "The r²SCAN+U gap changes by −45 meV when squeezed and by +52 meV when stretched, so dE/d ln V is 2.43 eV and dE/dP is −19.0 meV per GPa.", "The least direct gap changes by −28 meV when squeezed and by +28 meV when stretched, so its dE/d ln V is 1.40 eV and its dE/dP is −11.0 meV per GPa.", "The integral of the spin density's size, which is 0.93 μB per atom, changes by −0.54% when squeezed and by +0.53% when stretched, so d ln m/d ln V is 0.27.", "The remaining notes are on the crystal's structure and ground state.", "In its magnetic order, a distortion strains the crystal by up to 1.9% and shifts atoms by up to 0.08 Å, which is averaged out in the structure that is given.", "The crystal has moments on Re, which has no U, and in our tests on such compounds the gap in r²SCAN+U was typically a third of HSE06's."]}, "run_times": {"this_property": ["r²SCAN+U relaxation in a fixed cell, 9 runs (24 atoms, 147 k-points, spin-polarised): from 31 s (1 step) to 1.8 min (7 steps) on 16 vCPUs (AMD EPYC), summing to 11 min.", "r²SCAN+U single point with band energies, 3 runs (24 atoms, 147 k-points, bands at 61 k-points, spin-polarised): 27 to 40 s each on 16 vCPUs (AMD EPYC), summing to 96 s.", "Together these used 3.4 vCPU-hours."]}}